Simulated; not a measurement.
{"formula": "Ca3Ga3TaSi2O14", "space_group": "P321", "property": "relaxed structure and formation energy", "method": {"name": "r²SCAN", "program": "dft", "known_error": "On oxides and halides in our tests, it missed measured formation enthalpies by 0.07 eV per atom and volumes by 1% on average. Its competing phases and elements may have used any of our builds. Put on one zero, their energies agreed within 0.13 meV per atom in nine of ten, but about one magnetic run in fifty ended in another state."}, "notes": ["A learned potential took the relaxation's first steps, and DFT finished it. No distortion of lower symmetry was looked for, except any that an order of spins or orbitals brings, so the crystal may be unstable against one.", "The values with spin–orbit coupling rest on a further run, with no atom moved. All the others leave it out.", "The hull is built from a list of measured and predicted phases of these elements, in the same method. Most of those were relaxed by a learned potential and then loosely by DFT, which in a few left the potential's cell as it was.", "In our tests the cohesive energies of 22 transition metals missed by 0.4 eV per atom on average, and a compound carries its elements' errors in proportion.", "A label such as O1 counts that element's sites, in the structure's order.", "Our list of phases has no other structure of this formula, so none was compared.", "In a wide-gap oxide of Ti, V, Nb, Ta, Mo or W, the gap in r²SCAN is typically 0 to 15% below the measured edge of absorption, by our tests."], "structure": {"cell": {"a": 8.105, "c": 4.978}, "sites": [["Ca", "3e", 0.4235, 0, 0], ["Ga", "3f", 0.7448, 0, 0.5], ["Ta", "1a", 0, 0, 0], ["Si", "2d", "1/3", "2/3", 0.5511], ["O", "2d", "1/3", "2/3", 0.2304], ["O", "6g", 0.0846, 0.2252, 0.2361], ["O", "6g", 0.1554, 0.679, 0.6903]], "relaxed_in": "r²SCAN", "before_relaxation": {"source": "a measured one from the Crystallography Open Database", "space_group": "P321", "cell": {"a": 8.108, "c": 4.985}, "sites": [["Ca", "3e", 0.4241, 0, 0], ["Ga", "3f", 0.7457, 0, 0.5], ["Ta", "1a", 0, 0, 0], ["Si", "2d", "1/3", "2/3", 0.5502], ["O", "2d", "1/3", "2/3", 0.2305], ["O", "6g", 0.0849, 0.225, 0.2367], ["O", "6g", 0.1572, 0.6806, 0.6871]]}}, "values": {"formation_energy_eV_per_atom": -2.907, "energy_above_hull_meV_per_atom": 4, "cohesive_energy_eV_per_atom": 6.03, "band_gap_eV": 4.76, "gap_is_direct": false, "least_direct_gap_eV": 4.85, "density_g_per_cm3": 4.63, "volume_Å3_per_atom": 12.31, "magnetic_order": "none", "formation_energy_with_spin_orbit_eV_per_atom": -2.907, "band_gap_with_spin_orbit_eV": 4.74, "least_direct_gap_with_spin_orbit_eV": 4.83, "dimensions_of_bonding": 3, "is_polar": false, "nearest_neighbours_Å": {"Si–O": 1.6, "Ga–O": 1.83, "Ta–O": 1.98, "Ca–O": 2.35}, "neighbours": {"Ca": "8 O (4 at 2.35 to 2.38 and 4 at 2.68 to 2.87 Å)", "Ga": "4 O (2 at 1.83 and 2 at 1.86 Å) [GaO₄ tetrahedron, angles 102 to 127°]", "Ta": "6 O at 1.98 Å [TaO₆ octahedron, angles 83 to 101°]", "Si": "4 O (1 at 1.60 and 3 at 1.65 Å) [SiO₄ tetrahedron, angles 104 to 115°]", "O1": "1 Si at 1.60 Å and 3 Ca at 2.68 Å", "O2": "1 Ga at 1.83 Å, 1 Ta at 1.98 Å (Ga–O–Ta 116°) and 1 Ca at 2.35 Å", "O3": "1 Si at 1.65 Å, 1 Ga at 1.86 Å (Si–O–Ga 123°) and 2 Ca at 2.38 and 2.87 Å"}, "shortest_distances_of_other_pairs_Å": {"Ga–Si": 3.08, "Ga–Ta": 3.24, "Ca–Si": 3.29, "Ca–Ta": 3.43, "Ga–Ga": 3.58, "Ca–Ga": 3.6}, "lowest_mixture_of_other_formulas": [{"formula": "Ca3Ga2Si3O12", "space_group": "Ia-3d", "share_of_atoms": 0.58, "formation_energy_eV_per_atom": -2.996, "structure_is_from": "the Materials Project"}, {"formula": "Ca2Ta2O7", "space_group": "P2_1", "share_of_atoms": 0.239, "formation_energy_eV_per_atom": -3.328, "structure_is_by_analogy": true}, {"formula": "Ga2O3", "space_group": "C2/m", "share_of_atoms": 0.181, "formation_energy_eV_per_atom": -2.087, "structure_is_from": "the Materials Project"}], "energy_above_that_mixture_meV_per_atom": 4}, "measured": ["Measured at an unlisted temperature: a = 8.108 Å and c = 4.985 Å (Zeitschrift für Kristallographie - New Crystal Structures 218, 389, 2003; COD 8100499). The relaxed volume is 0.2% smaller. In the measured cell, the relaxed fractional coordinates put every atom within 0.03 Å of its measured place.", "The measured linear thermal expansion is 6.58 × 10⁻⁶/K, along c, from 298 to 1,073 K, by X-ray diffraction, on a powder (Roshchupkin and Kovalev, Materials, 2023). Expansion usually quickens as a crystal warms, so a value that takes in higher temperatures tends to lie above the one at 300 K.", "The measured linear thermal expansion is 6.98 × 10⁻⁶/K, in the basal plane, from 298 to 1,073 K, by X-ray diffraction, on a powder (Roshchupkin and Kovalev, Materials, 2023). Expansion usually quickens as a crystal warms, so a value that takes in higher temperatures tends to lie above the one at 300 K.", "Measured: density 4.63 g/cm³ (langasite type, single crystal, 298 K).", "Measured: volume 12.35 Å³/atom (diffraction).", "Measured: volume 12.34 Å³/atom (293 K, diffraction)."], "notes_on_the_results": {"notes": ["Through its 8 O, Ca shares edges with 4 Ca, 1 Ta and 2 Si, and corners with 6 Ga and 2 Si. Through its 4 O, Ga shares corners with 6 Ca, 2 Ta and 2 Si. Through its 6 O, Ta shares edges with 3 Ca, and corners with 6 Ga. Through its 4 O, Si shares edges with 3 Ca, and corners with 3 Ca and 3 Ga.", "The formation energy is relative to fcc Ca, α-Ga, bcc Ta, diamond Si and O₂ molecules.", "The relaxed crystal is itself among the listed phases, one from the Materials Project, and the Materials Project or the COD lists a sample in its space group.", "No moments survive from a start with parallel spins.", "The band gap is indirect, from a point near k = (0, 0, 0.33) to Γ. The least direct gap lies at Γ. Here k is in the reciprocal axes of the conventional cell."]}, "run_times": {"relaxation_and_ground_state": ["The learned potential PET-MAD, first guess at the structure, which DFT may not use (23 atoms): 10 s on 4 vCPUs (AMD EPYC).", "r²SCAN single point, 3 runs (23 atoms): from 16 s (36 k-points) to 28 s (36 k-points, spin-polarised) on 4 vCPUs, summing to 68 s.", "r²SCAN relaxation (23 atoms, 36 k-points, 5 steps): 23 s on 4 vCPUs (Intel Xeon 6975P-C).", "r²SCAN single point with band energies, 2 runs (23 atoms, 36 k-points): 37 s (bands at 16 k-points) and 66 s (bands at 55 k-points) on 4 vCPUs (Intel Xeon Platinum 8488C).", "r²SCAN+SOC single point with band energies (23 atoms, 36 k-points, bands at 10 k-points): 2.0 min on 4 vCPUs (Intel Xeon Platinum 8259CL).", "Together these used 22 vCPU-minutes."]}}